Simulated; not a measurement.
{"conductor": "Ir (fcc)", "grain_boundary": "asymmetric 52.2° boundary (3 -4 0)/(2 -11 10) (Σ75)", "guest": "O", "series": ["One O atom in each repeat of the asymmetric 52.2° boundary (3 -4 0)/(2 -11 10) (Σ75) of Ir (fcc)"], "method_of_the_energies": "Plane-wave PAW DFT in our DFT code, at 0 K, without vibrations or spin–orbit coupling. The periodic cell has 241 atoms, and two boundaries about 16 Å apart, which an inversion makes alike. r²SCAN relaxed its atoms (to 0.015 eV/Å, on a coarser mesh, and without the program's test for saddles) and its third vector. The energies are single points on a mesh of 18 k-points in the whole zone, in a single layer along the normal, with a Gaussian smearing of 0.15 eV extrapolated to none, and with the search for lower electronic states on. Those in PBEsol and RPBE are on r²SCAN's structures, scaled evenly to each method's own bulk volume. The plane waves fade out smoothly around 570 eV in r²SCAN, 510 eV in PBEsol and 510 eV in RPBE. The segregation energy is the cost of moving the guest to the boundary from the perfect crystal, so a negative one favours the boundary. In the perfect crystal the guest has the lowest of 4 forms that r²SCAN relaxed, in holes that a learned potential proposed or in an atom's place. That cell is fixed, and has 144 sites and 70 k-points. Any of the host's atoms that are gained or lost count at the bulk's energy. The clean boundary has the same cutoffs and k-points.", "method_of_the_resistance": "Landauer transmission at zero bias between two semi-infinite perfect crystals, from plane-wave PAW DFT in our DFT code, in r²SCAN, PBEsol, LAK (the meta-GGA of Lebeda, Aschebrock and Kümmel) and PBEsol+SOC (with spin–orbit coupling), all on one structure. The junction's potential comes from a slab of 355 atoms, with about 15 Å or more of each crystal, k-points that span 38 Å or more, a Gaussian smearing of 0.1 eV and no search for lower electronic states. Each crystal's potential comes from a bulk run of its own. The plane waves fade out smoothly around 570 eV in r²SCAN, 510 eV in PBEsol, 570 eV in LAK and 510 eV in PBEsol+SOC. The conductance per area, G, is averaged over the electrons' energies at 300 K, with the atoms at rest, and is summed over 42 inequivalent k-points in r²SCAN, on a fixed mesh of 10×8. With G₁ and G₂ the perfect crystals' ballistic conductances, the specific resistance is 1/G − (1/G₁ + 1/G₂)/2, a formula that takes the arriving electrons' directions to be randomised. 1 fΩ m² is 10⁻¹⁵ Ω m². The junction is one boundary of the periodic cell, cut midway to the next on each side, and not relaxed again. The program's second, refined self-consistent run was left out.", "structure_found_by": "The clean boundary is the lowest that r²SCAN relaxed after a search on learned potentials. The learned potential PET-MAD relaxed one O atom in each of 183 of the boundary's holes, which gave 132 unlike sites that lie within 4 Å of its plane and beside a disturbed atom. This series takes that potential's three lowest, and others spread evenly over its ranks. This one was number 42 from the lowest, and r²SCAN relaxed it, with no annealing. The guests repeat with the cell.", "tests": "For three lone O and C atoms at such boundaries in Ru and Cu, finer meshes at the boundary changed the segregation energy by at most 0.025 eV (2.5%). A finer sum over k-points, with 15 Å of each crystal in place of 11, changed the added resistance by at most 3% of itself. Thicker grains weren't tested with a guest. Without one, grains about 1.7 times as thick changed the resistance by 7% in MoSi2, by 4% in Cu and by under 2% in seven other conductors. On 15 ordered grain boundaries in 11 conductors, 25 Å of each crystal in the slab changed the resistance by at most 0.5%. As a second code, SIESTA with TBtrans repeated 21 of our smaller general boundaries and faults in PBEsol, on the same structures and by the same formula. Of those, 9 had guests, and all were drawn at random. Our DFT code's whole resistance differed from SIESTA's by a median 0.9%, and by at most 19%.", "lab_check": "We found no usable measurement of what a known amount of an impurity adds to a boundary's resistance. On elemental metals' clean boundaries this method missed its lab check, as in earlier studies, since real polycrystals resisted up to several times as much. These energies haven't been compared with measurements.", "geometry": {"chosen": "At random, from the boundaries with unlike planes on the two sides that fit a small periodic cell, are turned by over 15° and lie over 10° from a symmetric one, leaving out those near Σ3 to Σ11. It stands for a general boundary, but isn't a draw from a real film's.", "lower grain": {"plane": "(3 -4 0)", "along_x": "[4 3 1]"}, "upper grain": {"plane": "(2 -11 10)", "along_x": "[5 0 -1]"}, "disorientation_deg": 52.2, "that_smallest_equivalent_rotation's_axis_from_the_boundary's_normal_deg": 90, "sigma": 75, "largest_strain_of_either_grain_in_the_plane_percent": 0.0, "r²SCAN_lattice_constants_A": [3.845, 3.845, 3.845]}, "guests_per_nm2": 0.9, "segregation_energy_eV": {"r²SCAN": -0.99, "PBEsol": -1.06, "RPBE": -0.79}, "resistance": {"r²SCAN": {"specific_resistance_fOhm_m2": 0.636, "conductance_per_fOhm_m2": 0.8849, "perfect_crystal's_ballistic_conductance_per_fOhm_m2": {"lower grain": 2.04, "upper grain": 2.01}, "percent_of_channels_reflected": {"lower grain": 56.6, "upper grain": 56.0}, "percent_that_must_reflect_for_want_of_a_channel_at_the_same_wavevector_of_this_cell": {"lower grain": 4.0, "upper grain": 3.0}, "change_in_the_resistance_on_every_other_k_point_percent": 0.3}, "PBEsol": {"specific_resistance_fOhm_m2": 0.621, "conductance_per_fOhm_m2": 0.9004, "perfect_crystal's_ballistic_conductance_per_fOhm_m2": {"lower grain": 2.06, "upper grain": 2.03}, "percent_of_channels_reflected": {"lower grain": 56.3, "upper grain": 55.6}, "percent_that_must_reflect_for_want_of_a_channel_at_the_same_wavevector_of_this_cell": {"lower grain": 4.0, "upper grain": 3.0}, "change_in_the_resistance_on_every_other_k_point_percent": 0.3}, "LAK": {"specific_resistance_fOhm_m2": 0.666, "conductance_per_fOhm_m2": 0.8554, "perfect_crystal's_ballistic_conductance_per_fOhm_m2": {"lower grain": 2.01, "upper grain": 1.97}, "percent_of_channels_reflected": {"lower grain": 57.4, "upper grain": 56.7}, "percent_that_must_reflect_for_want_of_a_channel_at_the_same_wavevector_of_this_cell": {"lower grain": 4.0, "upper grain": 3.0}, "change_in_the_resistance_on_every_other_k_point_percent": 0.5}, "PBEsol+SOC": {"specific_resistance_fOhm_m2": 0.664, "conductance_per_fOhm_m2": 0.8469, "perfect_crystal's_ballistic_conductance_per_fOhm_m2": {"lower grain": 1.95, "upper grain": 1.92}, "percent_of_channels_reflected": {"lower grain": 56.5, "upper grain": 56.0}, "percent_that_must_reflect_for_want_of_a_channel_at_the_same_wavevector_of_this_cell": {"lower grain": 4.0, "upper grain": 3.0}, "change_in_the_resistance_on_every_other_k_point_percent": -0.3}}, "its_range_across_methods_as_percent_of_their_mean": 7.0, "resistivity_that_one_such_boundary_across_a_line_every_10_nm_would_add_uOhm_cm": {"r²SCAN": 6.36, "PBEsol": 6.21, "LAK": 6.66, "PBEsol+SOC": 6.64}, "the_clean_boundary": {"r²SCAN_energy_J_m2": 1.83, "specific_resistance_fOhm_m2": {"r²SCAN": 0.587, "PBEsol": 0.573, "LAK": 0.616, "PBEsol+SOC": 0.612}}, "added_resistance": {"fOhm_m2": {"r²SCAN": 0.049, "PBEsol": 0.049, "LAK": 0.051, "PBEsol+SOC": 0.052}, "as_percent_of_the_clean": {"r²SCAN": 8.4, "PBEsol": 8.5, "LAK": 8.2, "PBEsol+SOC": 8.5}, "agreement": "Every method has the resistance rise.", "fOhm_m2_on_every_other_k_point": {"r²SCAN": 0.051, "PBEsol": 0.049, "LAK": 0.053, "PBEsol+SOC": 0.051}}, "the_boundary": {"about": "In r²SCAN, against the perfect crystal with as many atoms. An atom is disturbed if its dozen or so nearest neighbours lie, as a root mean square, over 0.27 Å from their places on either side. Those counts, the distances and the holes are of the host's atoms alone. A guest's neighbours reach to 1.25 times its shortest bond to another element, allowing for the atoms' sizes.", "guests": [{"height_over_the_boundary's_plane_A": -2.8, "neighbours_A": [["Ir", 1.97], ["Ir", 1.99], ["Ir", 2.01], ["Ir", 2.05]], "Voronoi_volume_A3": 11.4, "Bader_charge_e": -0.93}], "the_guest_in_the_bulk": {"sort": "in an atom's place", "neighbours_A": [["Ir", 1.98], ["Ir", 1.98], ["Ir", 1.98]], "Voronoi_volume_A3": 13.6, "Bader_charge_e": -0.85}, "farthest_that_a_host_atom_moved_A": 0.56, "with_the_guests": {"repeat's_area_A2": 110.9, "excess_volume_A3_per_A2": 0.41, "disturbed_atoms_per_nm2": 37.9, "thickness_of_their_layer_A": 8.3, "change_in_pairs_within_3.28_A_per_nm2": {"Ir–Ir": -27.1}, "shortest_distances_A": {"Ir–Ir": {"here": 2.51, "in_the_bulk": 2.72}}, "roomiest_hole's_distance_to_its_atoms_A": {"here": 2.26, "in_the_bulk": 1.92}}, "clean": {"repeat's_area_A2": 110.9, "excess_volume_A3_per_A2": 0.33, "disturbed_atoms_per_nm2": 36.1, "thickness_of_their_layer_A": 7.7, "change_in_pairs_within_3.28_A_per_nm2": {"Ir–Ir": -25.3}, "shortest_distances_A": {"Ir–Ir": {"here": 2.49, "in_the_bulk": 2.72}}, "roomiest_hole's_distance_to_its_atoms_A": {"here": 2.28, "in_the_bulk": 1.92}}}, "structure": {"repeat_in_the_plane_A": [[9.8028, 0.0, 0.0], [2.2622, 11.3109, 0.0]], "lower_crystal": {"fills_the_heights_below_A": 0.0, "vectors_A": [[0.7541, 3.7703, 0.0], [-9.0487, 3.7703, 0.0], [-2.6392, 0.5278, 0.3845]], "atoms_A": [["Ir", 2.828, 7.277, -0.192]]}, "atoms_between_A": [["Ir", 9.232, 4.034, 0.166], ["Ir", 9.992, 7.796, 0.21], ["Ir", 8.483, 0.255, 0.24], ["Ir", 6.6, 4.554, 0.57], ["Ir", 7.344, 8.318, 0.575], ["Ir", 5.842, 0.791, 0.587], ["Ir", 3.218, 1.347, 0.911], ["Ir", 3.958, 5.082, 0.96], ["Ir", 4.708, 8.867, 0.967], ["Ir", 0.532, 1.882, 1.338], ["Ir", 1.313, 5.614, 1.343], ["Ir", 2.081, 9.385, 1.371], ["Ir", 8.474, 6.126, 1.713], ["Ir", 9.236, 9.911, 1.752], ["Ir", 7.726, 2.358, 1.766], ["Ir", 6.586, 10.436, 2.104], ["Ir", 5.851, 6.634, 2.112], ["Ir", 5.101, 2.911, 2.112], ["Ir", 3.952, 11.11, 2.337], ["Ir", 2.449, 3.433, 2.484], ["Ir", 3.196, 7.202, 2.516], ["Ir", 9.606, 3.964, 2.873], ["Ir", 10.354, 7.725, 2.887], ["Ir", 8.854, 0.175, 2.941], ["Ir", 7.002, 4.458, 3.265], ["Ir", 7.748, 8.219, 3.277], ["Ir", 6.212, 0.688, 3.323], ["Ir", 3.563, 1.266, 3.623], ["Ir", 4.337, 5.01, 3.642], ["Ir", 5.181, 8.622, 3.654], ["Ir", 0.946, 1.789, 4.007], ["Ir", 1.698, 5.541, 4.046], ["O", 3.989, 10.184, 4.096], ["Ir", 2.244, 9.271, 4.124], ["Ir", 8.896, 6.058, 4.414], ["Ir", 9.557, 9.833, 4.48], ["Ir", 8.086, 2.201, 4.536], ["Ir", 6.928, 10.284, 4.758], ["Ir", 5.46, 2.819, 4.793], ["Ir", 6.249, 6.53, 4.827], ["Ir", 2.836, 3.408, 5.118], ["Ir", 3.599, 7.072, 5.284], ["Ir", 10.794, 7.623, 5.572], ["Ir", 10.036, 3.838, 5.61], ["Ir", 2.267, 0.101, 5.644], ["Ir", 7.419, 4.419, 5.919], ["Ir", 6.205, 0.648, 5.971], ["Ir", 8.182, 8.202, 6.146], ["Ir", 5.536, 8.588, 6.248], ["Ir", 4.771, 4.828, 6.264], ["Ir", 9.744, 1.359, 6.463], ["Ir", 2.473, 9.979, 6.64], ["Ir", 2.145, 5.414, 6.832], ["Ir", 9.323, 5.929, 7.009], ["Ir", 3.712, 1.963, 7.014], ["Ir", 6.436, 10.742, 7.273], ["Ir", 6.659, 6.461, 7.476], ["Ir", 7.506, 2.511, 7.553], ["Ir", 10.159, 11.17, 7.658], ["Ir", 10.37, 8.516, 7.89], ["Ir", 1.384, 3.137, 7.951], ["Ir", 4.224, 6.531, 8.101], ["Ir", 1.786, 0.454, 8.166], ["Ir", 4.345, 9.131, 8.404], ["Ir", 5.189, 3.726, 8.552], ["Ir", 5.622, 1.066, 8.652], ["Ir", 8.193, 9.629, 8.795], ["Ir", 8.977, 4.271, 9.055], ["Ir", 8.556, 7.036, 9.134], ["Ir", 9.358, 1.589, 9.169], ["Ir", 2.14, 10.187, 9.363], ["Ir", 2.802, 4.864, 9.46], ["Ir", 2.438, 7.569, 9.53], ["Ir", 3.286, 2.169, 9.647], ["Ir", 5.952, 10.751, 9.863], ["Ir", 6.251, 8.033, 9.888], ["Ir", 6.675, 5.404, 10.046], ["Ir", 7.078, 2.73, 10.166], ["Ir", 7.44, -0.006, 10.35], ["Ir", 10.044, 8.633, 10.557], ["Ir", 10.429, 5.942, 10.622], ["Ir", 1.021, 3.263, 10.676], ["Ir", 1.401, 0.566, 10.861], ["Ir", 4.05, 9.169, 11.024], ["Ir", 4.387, 6.481, 11.036], ["Ir", 4.776, 3.826, 11.189], ["Ir", 5.159, 1.12, 11.351], ["Ir", 7.779, 9.726, 11.507], ["Ir", 8.176, 7.041, 11.696], ["Ir", 8.545, 4.36, 11.726], ["Ir", 8.924, 1.653, 11.866], ["Ir", 11.581, 10.294, 12.04], ["Ir", 2.156, 7.595, 12.173], ["Ir", 2.528, 4.907, 12.237], ["Ir", 2.895, 2.229, 12.363], ["Ir", 5.533, 10.839, 12.534], ["Ir", 5.906, 8.142, 12.654], ["Ir", 6.285, 5.463, 12.767], ["Ir", 6.658, 2.781, 12.875], ["Ir", 7.039, 0.078, 13.017], ["Ir", 9.681, 8.707, 13.203], ["Ir", 10.066, 6.012, 13.307], ["Ir", 10.434, 3.329, 13.385], ["Ir", 1.021, 0.647, 13.556], ["Ir", 3.658, 9.263, 13.699], ["Ir", 4.03, 6.563, 13.79], ["Ir", 4.41, 3.88, 13.911], ["Ir", 4.79, 1.194, 14.043], ["Ir", 7.426, 9.81, 14.189], ["Ir", 7.791, 7.125, 14.339], ["Ir", 8.179, 4.434, 14.416], ["Ir", 8.547, 1.745, 14.551], ["Ir", 11.195, 10.369, 14.707], ["Ir", 1.776, 7.677, 14.837], ["Ir", 2.146, 4.985, 14.951], ["Ir", 2.526, 2.299, 15.064], ["Ir", 5.166, 10.918, 15.214], ["Ir", 5.545, 8.226, 15.347], ["Ir", 5.915, 5.536, 15.464], ["Ir", 6.294, 2.853, 15.577], ["Ir", 6.671, 0.158, 15.722]], "upper_crystal": {"fills_the_heights_above_A": 15.786, "vectors_A": [[9.8028, 0.0, 0.0], [2.2622, 11.3109, 0.0], [0.377, -2.6895, 0.1282]], "atoms_A": [["Ir", 6.671, 0.158, 15.722]]}}, "run_times": ["relaxations of the guest in the boundary's holes, on the learned potential PET-MAD (241 atoms): 737 s on 32 vCPUs (Intel Xeon).", "r²SCAN relaxation of the boundary with its guest, in our DFT code (241 atoms): 747 s on 32 vCPUs (Intel Xeon).", "r²SCAN relaxation of the clean boundary, in our DFT code (239 atoms): 13 s on one H200.", "relaxations of the guest in the perfect crystal's holes, on the learned potential PET-MAD (145 atoms): 149 s on 32 vCPUs (AMD EPYC).", "r²SCAN relaxation of the guest in the perfect crystal, in our DFT code, 4 runs (144 to 145 atoms): 18 to 30 s each on one H200.", "r²SCAN single point of the perfect supercell, in our DFT code, 2 runs (144 atoms): 12 to 70 s each on one H200.", "r²SCAN single point of the guest in the perfect crystal, in our DFT code (144 atoms): 111 s on one H200.", "PBEsol relaxation of the bulk, in our DFT code (1 atoms): 6 s on 16 vCPUs (AMD EPYC).", "PBEsol single point of the guest in the perfect crystal, in our DFT code (144 atoms): 69 s on one H200.", "PBEsol single point of the perfect supercell, in our DFT code (144 atoms): 47 s on one H200.", "RPBE relaxation of the bulk, in our DFT code (1 atoms): 9 s on 16 vCPUs (AMD EPYC).", "RPBE single point of the guest in the perfect crystal, in our DFT code (144 atoms): 69 s on one H200.", "RPBE single point of the perfect supercell, in our DFT code (144 atoms): 40 s on one H200.", "r²SCAN single point of the bicrystal with its guests, in our DFT code (241 atoms): 96 s on one H100.", "r²SCAN single points of the grains' perfect crystals, in our DFT code (1 atoms): 13 s on one H200.", "PBEsol single point of the bicrystal with its guests, in our DFT code (241 atoms): 48 s on one H100.", "PBEsol single points of the grains' perfect crystals, in our DFT code (1 atoms): 9 s on one H200.", "RPBE single point of the bicrystal with its guests, in our DFT code (241 atoms): 57 s on one H100.", "RPBE single points of the grains' perfect crystals, in our DFT code (1 atoms): 13 s on one H200.", "r²SCAN single point of the bicrystal, in our DFT code (239 atoms): 85 s on one H200.", "PBEsol single point of the bicrystal, in our DFT code (239 atoms): 45 s on one H200.", "RPBE single point of the bicrystal, in our DFT code (239 atoms): 49 s on one H200.", "r²SCAN transmission in our DFT code (355 atoms): 391 s on one H100.", "PBEsol transmission in our DFT code (355 atoms): 310 s on one H100.", "LAK transmission in our DFT code (355 atoms): 393 s on one H100.", "transmission in our DFT code, with no result as it ran out of memory: 262 s on one H100.", "PBEsol+SOC transmission in our DFT code, in which at least one calculation stopped for want of memory, 2 runs: 6 to 1,372 s each on 32 vCPUs (Intel Xeon).", "PBEsol+SOC transmission in our DFT code, 2 runs (354 to 355 atoms): 4,566 to 4,649 s each on one H100.", "r²SCAN transmission in our DFT code (354 atoms): 348 s on one H200.", "PBEsol transmission in our DFT code (354 atoms): 281 s on one H200.", "LAK transmission in our DFT code (354 atoms): 348 s on one H200.", "transmission in our DFT code, with no result as it ran out of memory: 138 s on one H200.", "r²SCAN relaxation of the boundary with its guests taken out again, in our DFT code (239 atoms): 246 s on 32 vCPUs (AMD EPYC)."]}